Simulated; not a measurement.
{"material": "Al₃Sc(111) on Si₃N₄(10−10) (β-silicon nitride structure)", "family": "metal films on ceramics with which they would react", "design": {"metal": "Al3Sc(111)", "substrate": "Si3N4(10-10)"}, "interface": "Al₃Sc(111) on Si₃N₄(10−10) (β-silicon nitride structure)", "metal_structure": "L1₂", "model": "A clean film on a clean face, at 0 K. It is strained to a common cell with at least six of its atoms to a layer, and never to a smaller one or a multiple of that, even where the two lattices match, so it usually meets the face at many different sites. The work of adhesion is the work to part them, or twice the metal's surface energy if that is less. The contact angle follows from it by the Young–Dupré equation.", "method": "r²SCAN+rVV10 with PAW at 450 eV, in the DFT code. The learned potential PET-MAD searched for the face's reconstruction and the film's placing, and DFT relaxed the lowest that it found, with the ceramic's lower half held and the film's outer layers rigid. There is no dipole correction. Each material's crystal and surface energy, and an insulator's band edges, were calculated once beforehand, and aren't among this design's timed runs.", "check_against_measurements": {"summary": "This method failed its check. On 45 pairs that would react, changes in the work of adhesion were 1.3 J/m² from those of liquid drops, mostly read at second hand, where 0.45 was allowed and predicting none gives 0.94. Under half of the large changes had the right sign. The drops' works were divided by 0.78, for temperature. A real drop lies on the products of its reaction, while this film lies on the unreacted crystal. The angle was not scored, and the height and any barrier are unchecked.", "properties": {}}, "warnings": ["The film is perfectly ordered, and none of its elements is let gather at a face. Its contact angle is only formal."], "work_of_adhesion_J_per_m2": 2.36, "work_to_part_J_per_m2": 2.36, "work_to_part_before_sides_relax_J_per_m2": 3.72, "work_to_part_by_PET_MAD_J_per_m2": 2.0, "contact_angle_degrees": 55, "metal_surface_energy_J_per_m2": 1.5, "ceramic_surface_energy_mean_of_both_faces_J_per_m2": 2.86, "first_layer_above_highest_ceramic_atom_angstrom": 1.9, "first_layer_to_nearest_ceramic_atom": {"Al–Si": {"least_angstrom": 2.46, "mean_angstrom": 2.86}, "Al–N": {"least_angstrom": 1.91, "mean_angstrom": 2.68}, "Sc–Si": {"least_angstrom": 2.72, "mean_angstrom": 3.02}, "Sc–N": {"least_angstrom": 2.11, "mean_angstrom": 2.55}}, "in_the_top_angstrom_of_a_cell_of_the_bare_face": "3 N and 3 Si", "area_angstrom2": 88.2, "film_principal_strains": [0.0134, 0.0067], "angle_as_laid_between_film_shortest_in_plane_bond_and_face_shortest_repeat_degrees": 0.0, "k_mesh": [5, 2, 1], "electron_barrier_with_HSE06_edges_eV": 3.13, "ceramic_HSE06_gap_on_its_mesh_eV": 5.77, "barrier_range_over_the_middle_atoms_eV": 0.97, "barrier_definition": "The bulk's HSE06 conduction edge, lined up on the electrostatic potential at the slab's middle atoms, less the slab's r²SCAN+rVV10 Fermi level. The range is the span of those atoms' line-ups. That span is between single sites of a thin, relaxed slab, and isn't the mean's error. In 173 test designs the innermost atoms alone moved the mean by at most about 0.25 eV.", "bulk_HSE06_and_r2SCAN_edges_seconds_on_16_CPUs": 40, "crystals": ["Al₃Sc is indexed in Pm-3m, with a = 4.079 Å, as DFT relaxed it. It started from the Materials Project's entry mp-2121, which PET-MAD relaxed first."], "structure_relaxed_by_PET_MAD": {"cell_angstrom": [[0.0, -5.808, 0.0], [15.19, -2.904, 0.0], [0.0, 0.0, 31.663]], "elements": ["Si", "Si", "Si", "Si", "N", "N", "N", "N", "N", "N", "N", "N", "N", "N", "N", "N", "Si", "Si", "Si", "Si", "Si", "Si", "Si", "Si", "N", "N", "N", "N", "N", "N", "N", "N", "Si", "Si", "Si", "Si", "Si", "Si", "Si", "Si", "N", "N", "N", "N", "N", "N", "N", "N", "N", "N", "N", "N", "Si", "Si", "Si", "Si", "Si", "Si", "Si", "Si", "N", "N", "N", "N", "N", "N", "N", "N", "N", "N", "N", "N", "Si", "Si", "Si", "Si", "Si", "Si", "Si", "Si", "N", "N", "N", "N", "N", "N", "N", "N", "Si", "Si", "Si", "Si", "Si", "Si", "Si", "Si", "N", "N", "N", "N", "N", "N", "N", "N", "N", "N", "N", "N", "Si", "Si", "Si", "Si", "Al", "Al", "Al", "Al", "Al", "Al", "Al", "Al", "Al", "Sc", "Sc", "Sc", "Al", "Al", "Al", "Al", "Al", "Al", "Al", "Al", "Al", "Sc", "Sc", "Sc", "Al", "Al", "Al", "Al", "Al", "Al", "Al", "Al", "Al", "Sc", "Sc", "Sc", "Al", "Al", "Al", "Al", "Al", "Al", "Al", "Al", "Al", "Sc", "Sc", "Sc"], "positions_angstrom": [[0.698, -5.082, 6.013], [0.698, -2.178, 6.013], [8.293, -5.082, 6.013], [8.293, -2.178, 6.013], [4.242, -3.631, 5.623], [4.242, -6.535, 5.623], [11.837, -3.631, 5.623], [11.837, -6.535, 5.623], [1.372, -3.63, 5.5], [1.372, -0.726, 5.5], [8.967, -3.63, 5.5], [8.967, -6.534, 5.5], [6.648, -5.082, 6.26], [6.648, -2.178, 6.26], [14.243, -5.082, 6.26], [14.243, -7.986, 6.26], [5.643, -3.63, 6.452], [5.643, -6.534, 6.452], [13.238, -3.63, 6.452], [13.238, -6.534, 6.452], [2.881, -3.63, 6.474], [2.881, -0.726, 6.474], [10.476, -3.63, 6.474], [10.476, -6.534, 6.474], [2.332, -5.082, 7.446], [2.332, -2.178, 7.446], [9.928, -5.082, 7.446], [9.928, -2.178, 7.446], [5.246, -3.63, 8.165], [5.246, -6.534, 8.165], [12.841, -3.63, 8.165], [12.841, -6.534, 8.165], [5.169, -5.082, 9.063], [5.169, -2.178, 9.063], [12.764, -5.082, 9.063], [12.764, -7.986, 9.063], [2.176, -5.082, 9.233], [2.176, -2.178, 9.233], [9.771, -5.082, 9.233], [9.771, -2.178, 9.233], [1.316, -3.63, 9.655], [1.316, -0.726, 9.655], [8.911, -3.63, 9.655], [8.911, -6.534, 9.655], [6.558, -5.082, 10.09], [6.558, -2.178, 10.09], [14.153, -5.082, 10.09], [14.153, -7.986, 10.09], [3.72, -5.082, 10.01], [3.72, -2.178, 10.01], [11.315, -5.082, 10.01], [11.315, -2.178, 10.01], [7.383, -3.63, 10.495], [7.383, -6.534, 10.495], [14.978, -3.63, 10.495], [14.978, -6.534, 10.495], [3.954, -5.082, 11.728], [3.954, -2.178, 11.727], [11.566, -5.083, 11.733], [11.568, -7.987, 11.729], [7.592, -3.623, 12.218], [7.593, -6.536, 12.218], [-0.015, -0.722, 12.209], [-0.015, -3.629, 12.209], [4.778, -3.629, 12.233], [4.778, -6.535, 12.233], [12.379, -3.63, 12.232], [12.379, -6.536, 12.231], [2.391, -5.081, 12.438], [2.39, -2.177, 12.436], [9.997, -5.083, 12.479], [10.0, -2.179, 12.472], [1.557, -3.628, 12.886], [1.557, -0.726, 12.886], [9.163, -3.628, 12.904], [9.163, -6.538, 12.904], [6.193, -3.626, 13.234], [6.193, -6.539, 13.234], [13.794, -3.632, 13.259], [13.794, -6.535, 13.259], [6.193, -5.082, 14.198], [6.173, -2.178, 14.225], [13.756, -5.084, 14.222], [13.763, -7.987, 14.232], [1.334, -3.623, 14.587], [1.335, -0.729, 14.588], [8.947, -3.62, 14.638], [8.948, -6.547, 14.638], [1.378, -5.08, 15.516], [1.386, -2.176, 15.535], [9.017, -5.083, 15.553], [8.985, -2.18, 15.577], [6.144, -5.082, 15.908], [6.112, -2.178, 15.951], [13.784, -5.083, 15.966], [13.771, -7.986, 15.979], [5.342, -3.654, 16.475], [5.343, -6.509, 16.476], [12.93, -3.634, 16.474], [12.93, -6.531, 16.48], [2.947, -5.079, 16.233], [2.973, -2.175, 16.276], [10.545, -5.082, 16.339], [10.451, -2.178, 16.536], [7.7, -5.082, 16.722], [7.682, -2.179, 16.734], [15.323, -5.078, 16.675], [15.325, -7.98, 16.682], [3.633, -3.645, 16.899], [3.634, -0.706, 16.896], [11.28, -3.652, 16.975], [11.277, -6.513, 16.981], [10.111, -10.901, 19.165], [5.218, -8.005, 19.271], [15.396, -8.018, 18.587], [7.8, -6.555, 18.2], [2.796, -9.407, 19.266], [12.927, -9.388, 19.091], [7.799, -9.432, 18.199], [2.795, -6.607, 19.259], [12.927, -12.429, 19.091], [10.357, -7.997, 19.162], [5.266, -10.914, 19.085], [15.467, -10.919, 18.799], [12.106, -8.007, 21.441], [7.063, -10.912, 21.4], [1.906, -8.007, 21.439], [9.575, -9.435, 21.506], [4.517, -6.554, 21.47], [14.615, -12.356, 21.368], [9.573, -6.571, 21.506], [4.517, -9.455, 21.469], [14.617, -9.468, 21.37], [12.059, -10.912, 21.418], [7.094, -8.007, 21.332], [1.935, -5.102, 21.478], [8.712, -8.005, 23.807], [3.649, -10.909, 23.807], [13.776, -10.909, 23.807], [11.244, -12.361, 23.807], [6.18, -9.457, 23.807], [16.307, -9.457, 23.807], [11.244, -9.457, 23.807], [6.18, -6.553, 23.807], [16.307, -12.361, 23.807], [8.712, -10.909, 23.807], [3.649, -8.005, 23.807], [13.776, -8.005, 23.807], [10.4, -10.909, 26.163], [5.337, -8.005, 26.163], [15.463, -8.005, 26.163], [7.868, -6.553, 26.163], [2.805, -9.457, 26.163], [12.932, -9.457, 26.163], [7.868, -9.457, 26.163], [2.805, -6.553, 26.163], [12.932, -12.361, 26.163], [10.4, -8.005, 26.163], [5.337, -10.909, 26.163], [15.463, -10.909, 26.163]]}, "structure_relaxed_by_DFT": {"cell_angstrom": [[0.0, -5.808, 0.0], [15.19, -2.904, 0.0], [0.0, 0.0, 31.663]], "elements": ["Si", "Si", "Si", "Si", "N", "N", "N", "N", "N", "N", "N", "N", "N", "N", "N", "N", "Si", "Si", "Si", "Si", "Si", "Si", "Si", "Si", "N", "N", "N", "N", "N", "N", "N", "N", "Si", "Si", "Si", "Si", "Si", "Si", "Si", "Si", "N", "N", "N", "N", "N", "N", "N", "N", "N", "N", "N", "N", "Si", "Si", "Si", "Si", "Si", "Si", "Si", "Si", "N", "N", "N", "N", "N", "N", "N", "N", "N", "N", "N", "N", "Si", "Si", "Si", "Si", "Si", "Si", "Si", "Si", "N", "N", "N", "N", "N", "N", "N", "N", "Si", "Si", "Si", "Si", "Si", "Si", "Si", "Si", "N", "N", "N", "N", "N", "N", "N", "N", "N", "N", "N", "N", "Si", "Si", "Si", "Si", "Al", "Al", "Al", "Al", "Al", "Al", "Al", "Al", "Al", "Sc", "Sc", "Sc", "Al", "Al", "Al", "Al", "Al", "Al", "Al", "Al", "Al", "Sc", "Sc", "Sc", "Al", "Al", "Al", "Al", "Al", "Al", "Al", "Al", "Al", "Sc", "Sc", "Sc", "Al", "Al", "Al", "Al", "Al", "Al", "Al", "Al", "Al", "Sc", "Sc", "Sc"], "positions_angstrom": [[0.698, -5.082, 6.013], [0.698, -2.178, 6.013], [8.293, -5.082, 6.013], [8.293, -2.178, 6.013], [4.242, -3.631, 5.623], [4.242, -6.535, 5.623], [11.837, -3.631, 5.623], [11.837, -6.535, 5.623], [1.372, -3.63, 5.5], [1.372, -0.726, 5.5], [8.967, -3.63, 5.5], [8.967, -6.534, 5.5], [6.648, -5.082, 6.26], [6.648, -2.178, 6.26], [14.243, -5.082, 6.26], [14.243, -7.986, 6.26], [5.643, -3.63, 6.452], [5.643, -6.534, 6.452], [13.238, -3.63, 6.452], [13.238, -6.534, 6.452], [2.881, -3.63, 6.474], [2.881, -0.726, 6.474], [10.476, -3.63, 6.474], [10.476, -6.534, 6.474], [2.332, -5.082, 7.446], [2.332, -2.178, 7.446], [9.928, -5.082, 7.446], [9.928, -2.178, 7.446], [5.246, -3.63, 8.165], [5.246, -6.534, 8.165], [12.841, -3.63, 8.165], [12.841, -6.534, 8.165], [5.169, -5.082, 9.063], [5.169, -2.178, 9.063], [12.764, -5.082, 9.063], [12.764, -7.986, 9.063], [2.176, -5.082, 9.233], [2.176, -2.178, 9.233], [9.771, -5.082, 9.233], [9.771, -2.178, 9.233], [1.316, -3.63, 9.655], [1.316, -0.726, 9.655], [8.911, -3.63, 9.655], [8.911, -6.534, 9.655], [6.558, -5.082, 10.09], [6.558, -2.178, 10.09], [14.153, -5.082, 10.09], [14.153, -7.986, 10.09], [3.72, -5.082, 10.01], [3.72, -2.178, 10.01], [11.315, -5.082, 10.01], [11.315, -2.178, 10.01], [7.383, -3.63, 10.495], [7.383, -6.534, 10.495], [14.978, -3.63, 10.495], [14.978, -6.534, 10.495], [3.956, -5.08, 11.731], [3.956, -2.176, 11.73], [11.564, -5.081, 11.735], [11.565, -7.985, 11.732], [7.591, -3.624, 12.216], [7.591, -6.538, 12.216], [-0.016, -0.724, 12.2], [-0.015, -3.63, 12.2], [4.784, -3.628, 12.225], [4.784, -6.532, 12.224], [12.379, -3.628, 12.224], [12.379, -6.534, 12.223], [2.385, -5.08, 12.424], [2.386, -2.176, 12.42], [9.989, -5.081, 12.461], [9.991, -2.177, 12.453], [1.554, -3.626, 12.884], [1.553, -0.726, 12.884], [9.161, -3.626, 12.908], [9.161, -6.536, 12.908], [6.194, -3.624, 13.24], [6.194, -6.536, 13.24], [13.795, -3.629, 13.254], [13.795, -6.531, 13.253], [6.195, -5.08, 14.196], [6.166, -2.175, 14.219], [13.754, -5.08, 14.204], [13.762, -7.984, 14.212], [1.307, -3.62, 14.57], [1.307, -0.73, 14.57], [8.949, -3.62, 14.631], [8.948, -6.543, 14.631], [1.355, -5.079, 15.502], [1.368, -2.175, 15.527], [9.027, -5.082, 15.558], [8.974, -2.178, 15.583], [6.14, -5.079, 15.919], [6.09, -2.175, 15.958], [13.757, -5.079, 15.956], [13.749, -7.982, 15.963], [5.313, -3.656, 16.45], [5.315, -6.502, 16.455], [12.898, -3.628, 16.426], [12.898, -6.53, 16.429], [2.935, -5.081, 16.17], [2.968, -2.176, 16.228], [10.559, -5.083, 16.327], [10.439, -2.179, 16.523], [7.714, -5.08, 16.718], [7.662, -2.177, 16.727], [15.3, -5.075, 16.663], [15.303, -7.977, 16.664], [3.599, -3.656, 16.894], [3.599, -0.697, 16.895], [11.266, -3.644, 17.023], [11.265, -6.522, 17.024], [10.137, -10.895, 19.146], [5.286, -8.003, 19.279], [15.384, -8.025, 18.576], [7.822, -6.564, 18.224], [2.853, -9.398, 19.242], [12.931, -9.378, 19.092], [7.823, -9.415, 18.223], [2.843, -6.61, 19.24], [12.926, -12.429, 19.095], [10.362, -7.992, 19.131], [5.259, -10.908, 19.04], [15.483, -10.927, 18.763], [12.132, -7.998, 21.425], [7.079, -10.902, 21.334], [1.956, -8.0, 21.446], [9.616, -9.429, 21.488], [4.548, -6.555, 21.459], [14.645, -12.331, 21.371], [9.613, -6.563, 21.487], [4.549, -9.443, 21.46], [14.645, -9.482, 21.37], [12.095, -10.901, 21.415], [7.157, -7.999, 21.281], [1.944, -5.095, 21.401], [8.733, -7.998, 23.778], [3.67, -10.902, 23.778], [13.797, -10.902, 23.778], [11.265, -12.354, 23.778], [6.202, -9.45, 23.778], [16.328, -9.45, 23.778], [11.265, -9.45, 23.778], [6.202, -6.546, 23.778], [16.328, -12.354, 23.778], [8.733, -10.902, 23.778], [3.67, -7.998, 23.778], [13.797, -7.998, 23.778], [10.421, -10.902, 26.133], [5.358, -7.998, 26.133], [15.484, -7.998, 26.133], [7.889, -6.546, 26.133], [2.826, -9.45, 26.133], [12.953, -9.45, 26.133], [7.889, -9.45, 26.133], [2.826, -6.546, 26.133], [12.953, -12.354, 26.133], [10.421, -7.998, 26.133], [5.358, -10.902, 26.133], [15.484, -10.902, 26.133]]}, "notes_on_the_results": {"warnings": ["The ceramic's highest atom, from which the height is taken, is one Si that stands 0.30 Å higher than the top of the bare face. It needn't have risen alone.", "By PET-MAD's energies of known phases, these two would react, by 0.31 eV an atom. This is their contact before any new phase has grown."]}, "run_times": ["search of a film's placings with PET-MAD (160 atoms): 103 s on 16 vCPUs (Intel Xeon).", "r²SCAN+rVV10 relaxation of a slab, 5 runs (48 to 160 atoms): 36 to 2,671 s each on 16 vCPUs (AMD EPYC, Intel Xeon).", "r²SCAN+rVV10 levels of a slab (160 atoms): 69 s on 16 vCPUs (AMD EPYC)."]}